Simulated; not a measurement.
{"formula": "La4AlGe", "space_group": "F-43m", "property": "relaxed structure and formation energy", "method": {"name": "r²SCAN", "program": "dft", "known_error": "On alloys and other crystals with few anions or none in our tests, it missed measured formation enthalpies by 0.05 eV per atom and volumes by 1.5% on average. Its competing phases and elements may have used any of our builds. Put on one zero, their energies agreed within 0.13 meV per atom in nine of ten, but about one magnetic run in fifty ended in another state."}, "notes": ["A learned potential took the relaxation's first steps, and DFT finished it. No distortion of lower symmetry was looked for, except any that an order of spins or orbitals brings, so the crystal may be unstable against one.", "The hull is built from a list of measured and predicted phases of these elements, in the same method. Most of those were relaxed by a learned potential and then loosely by DFT, which in a few left the potential's cell as it was.", "The states at the Fermi level are averaged over about 0.1 eV.", "A label such as La1 counts that element's sites, in the structure's order.", "The formation energy is relative to double hcp La, fcc Al and diamond Ge.", "Our list of phases has no other structure of this formula, so none was compared."], "caution": "Some of these results are doubtful; see the notes after them.", "structure": {"cell": {"a": 14.482}, "sites": [["La", "16e", 0.1088, 0.1088, 0.1088], ["La", "24f", 0.314, 0, 0], ["La", "24g", 0.5524, 0.25, 0.25], ["Al", "16e", 0.3247, 0.3247, 0.3247], ["Ge", "16e", 0.8935, 0.8935, 0.8935]], "relaxed_in": "r²SCAN", "before_relaxation": {"source": "a calculated one from the Alexandria database", "space_group": "F-43m", "cell": {"a": 14.41}, "sites": [["La", "16e", 0.1099, 0.1099, 0.1099], ["La", "24f", 0.3127, 0, 0], ["La", "24g", 0.5502, 0.25, 0.25], ["Al", "16e", 0.3248, 0.3248, 0.3248], ["Ge", "16e", 0.8939, 0.8939, 0.8939]]}}, "values": {"formation_energy_eV_per_atom": -0.448, "energy_above_hull_meV_per_atom": 100, "cohesive_energy_eV_per_atom": 4.31, "band_gap_eV": 0.0, "states_at_fermi_level_per_eV_per_atom": 0.91, "unenhanced_sommerfeld_coefficient_mJ_per_K2_per_mol_of_atoms": 2.14, "density_g_per_cm3": 5.73, "volume_Å3_per_atom": 31.64, "magnetic_order": "ferromagnetic", "kind_of_order_is_decided_in_this_method": false, "net_moment_μB_per_formula_unit": 1.79, "dimensions_of_bonding": 3, "is_polar": false, "nearest_neighbours_Å": {"La–Ge": 3.04, "Al–Al": 3.06, "La–Al": 3.41}, "neighbours": {"La1": "3 Ge at 3.12 Å, 3 Al at 3.41 Å and 6 La (3 at 3.71 and 3 at 3.72 Å)", "La2": "2 Al at 3.59 Å, 2 Ge at 3.71 Å and 10 La (2 at 3.71 and 8 at 3.81 Å)", "La3": "2 Ge at 3.04 Å (150° apart), 2 Al at 3.64 Å and 6 La (2 at 3.72 and 4 at 3.81 Å)", "Al": "3 Al at 3.06 Å and 9 La (3 at 3.41, 3 at 3.59 and 3 at 3.64 Å) [icosahedron]", "Ge": "9 La (3 at 3.04, 3 at 3.12 and 3 at 3.71 Å)"}, "lowest_mixture_of_other_formulas": [{"formula": "La3Al", "space_group": "P6_3/mmc", "share_of_atoms": 0.556, "formation_energy_eV_per_atom": -0.259, "structure_is_from": "the Materials Project"}, {"formula": "La4Ge3", "space_group": "I-43d", "share_of_atoms": 0.389, "formation_energy_eV_per_atom": -0.974, "structure_is_by_analogy": true}, {"formula": "LaAl", "space_group": "Cmcm", "share_of_atoms": 0.056, "formation_energy_eV_per_atom": -0.466, "structure_is_from": "the Materials Project"}], "energy_above_that_mixture_meV_per_atom": 100}, "notes_on_the_results": {"notes": ["The magnetic order is undecided, since the lowest states are too close to rank with confidence. DFT often gives a metal weak moments that the real one lacks, so this one's may not be real."]}, "run_times": {"relaxation_and_ground_state": ["The learned potential PET-MAD, first guess at the structure, which DFT may not use (24 atoms): 11 s on 4 vCPUs (AMD EPYC).", "r²SCAN single point, 2 runs (24 atoms): 49 s (4×4×4 k-mesh, light settings) and 66 s (16 k-points, spin-polarised) on 4 vCPUs (Intel Xeon).", "r²SCAN single point, 13 runs (spin-polarised): from 50 s to 5.8 min (both of those: 24 atoms, 4×4×4 k-mesh, light settings) on 16 vCPUs, summing to 32 min.", "r²SCAN relaxation (24 atoms, 4×4×4 k-mesh, spin-polarised, 5 steps): 2.1 min on 16 vCPUs (Intel Xeon).", "r²SCAN single point with band energies (24 atoms, 128 k-points, bands at 32 k-points, spin-polarised): 2.4 min on 16 vCPUs (Intel Xeon).", "Together these used 9.9 vCPU-hours."]}}